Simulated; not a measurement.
{"formula": "LuNi5", "space_group": "P6/mmm", "property": "optical response and colour of a metal", "method": {"name": "r²SCAN", "program": "dft", "known_error": "In our tests on 21 metals, its reflectance near 633 nm missed the measured one by 4 percentage points in the median, but by 19 to 28 in copper, TiN and AuAl₂, and in an earlier test by 38 in VN."}, "notes": ["The spectrum is that of independent particles, without local fields or spin–orbit coupling. The free electrons' damping isn't calculated, but taken as 0.1 eV. The transitions between bands are smeared by 0.1 eV, and their lifetimes, which would smooth peaks and dips, are left out.", "A reflectance is a flat surface's at normal incidence, and the colour is that of its mirror reflection in daylight. They and ε are means over polarisations. The film is free-standing and has that mean ε, and the sunlight is AM1.5G. The sphere is far smaller than the wavelength, and a value for a range is a mean over photon energy.", "These are the figures of the magnetic order that is given, and can change much with that order. The plasma energy and colour can be far off if the moments are false.", "The lowest plasmon is taken as the first energy at which ε₁ rises through zero with an ε₂ under 2, or under 5 if that zero is sharp. The strongest peak of energy loss can lie far higher. Over 8 eV ε₁ often grazes zero, so the plasmon can be many eV wide, and another zero could have counted. Its energy hasn't been tested against measurement.", "The remaining notes are on the crystal's structure and ground state.", "r²SCAN can give a metal moments that are too large, or that the real one lacks, and can choose the wrong order."], "values": {"unscreened_plasma_energy_of_free_electrons_eV": 4.59, "least_unscreened_plasma_energy_over_polarisations_eV": 4.43, "polarisation_of_plasmon_and_onset": "none, as they are those of the mean ε", "lowest_plasmon_eV": 8.71, "interband_onset_eV": null, "reflectance_percent": {"450 nm": 60, "550 nm": 59, "633 nm": 61, "650 nm": 62}, "permittivity_at_633_nm": {"ε1": -6.2, "ε2": 21}, "interband_ε2": {"0.5 eV": 83, "0.75 eV": 62, "1 eV": 40, "1.25 eV": 33, "1.5 eV": 26, "2 eV": 20, "3 eV": 12, "5 eV": 6.6}, "plasmonic_quality_−ε1/ε2_at_633_nm": 0.3, "colour_CIELAB": {"L*": 81, "a*": 2, "b*": 0, "C*": 2}, "sunlight_absorbed_by_an_opaque_piece_percent": 35, "daylight_through_a_10_nm_film_percent": 23, "width_of_hyperbolic_range_eV": 0.0, "absorption_of_a_small_sphere_in_water_um2_per_um3": {"400 to 700 nm": 16, "700 to 1350 nm": 4.4}, "mean_interband_ε2_from_800_to_2500_nm": 46}, "structure": {"cell": {"a": 4.784, "c": 3.908}, "sites": [["Lu", "1a", 0, 0, 0], ["Ni", "2c", "1/3", "2/3", 0], ["Ni", "3g", 0.5, 0, 0.5]], "relaxed_in": "r²SCAN", "starting_structure": "a measured one from the Crystallography Open Database"}, "ground_state": {"method": "r²SCAN", "program": "dft", "energy_above_hull_meV_per_atom": 0, "magnetic_order": "ferromagnetic"}, "notes_on_the_results": {"notes": ["The free electrons' plasma energy is 4.59 eV (4.4 across c and 4.9 along c). With the transitions between bands, the lowest plasmon lies at 8.71 eV, where the mean ε₁ rises through zero and ε₂, with the free electrons' part, is 1.9.", "The mean ε₂ of the transitions between bands is already over 1 at 0.3 eV, the lowest energy that is looked at, so no onset is given. A clear window, in which it stays under 1 just above the plasmon, is looked for only where the plasmon lies under 5 eV.", "At 633 nm, depending on the polarisation, it reflects 60% across c and 64% along c, a contrast of 4 points.", "The absorption of a small sphere of it in water has no strong, clear peak between 0.5 and 5 eV, but rises to 75 μm² per μm³ by 5 eV. The sphere's plasmon needs ε₁ near −3.5 and a small ε₂."]}, "run_times": {"this_property": ["r²SCAN single point with independent-particle optics (6 atoms, 1,404 k-points, 56 empty bands, spin-polarised): 26 min on 4 vCPUs (AMD EPYC)."]}}